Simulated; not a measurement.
{"formula": "CrMo2Te4Se2", "space_group": "R3m", "property": "magnetic moments under pressure", "method": {"name": "r²SCAN+rVV10, from cells of slightly less and more volume with the shape and atoms relaxed, at 0 K", "program": "dft", "known_error": "In our tests of r²SCAN on three strongly magnetic metals, the net moment's fall with pressure was within 12% of the measured one in two of them, but three times too small in YFe₂, and in 29 crystals whose d ln m/d ln V was 1 or more, another meta-GGA found no magnetic order in half, and typically differed by a factor of two in the rest."}, "notes": ["Its molecules, chains or layers are only weakly bound to one another, so the modulus, and any slope per GPa, is rough.", "The values leave out spin–orbit coupling.", "The remaining notes are on the crystal's structure and ground state.", "Without a U, r²SCAN+rVV10 can turn an insulating sulfide or selenide with moments into a metal, as r²SCAN did GaV₄S₈ in our tests, though most such metals had no gap in HSE06 either.", "r²SCAN+rVV10 can give a metal moments that are too large, or that the real one lacks, and can choose the wrong order."], "caution": "The crystal's structure or ground state is in some doubt; see the notes after the results.", "structure": {"cell": {"a": 3.506, "c": 60.007}, "sites": [["Cr", "3a", 0, 0, 0], ["Mo", "3a", 0, 0, 0.2254], ["Mo", "3a", 0, 0, 0.7734], ["Te", "3a", 0, 0, 0.0767], ["Te", "3a", 0, 0, 0.1369], ["Te", "3a", 0, 0, 0.8619], ["Te", "3a", 0, 0, 0.9221], ["Se", "3a", 0, 0, 0.3085], ["Se", "3a", 0, 0, 0.3582]], "relaxed_in": "r²SCAN+rVV10", "starting_structure": "a calculated one from the Alexandria database"}, "values": {"log_moment_slope_with_log_volume": 0.44, "hydrostatic_bulk_modulus_GPa": 38.7}, "ground_state": {"method": "r²SCAN+rVV10", "program": "dft", "energy_above_hull_meV_per_atom": 109, "magnetic_order": "antiferromagnetic", "kind_of_order_is_decided_in_this_method": false}, "notes_on_the_results": {"notes": ["With 2% less and more volume (steps of 0.02 in ln V), and the shape and atoms relaxed, in the same magnetic order, the pressure changes by +0.85 and −0.69 GPa, which is a bulk modulus of 38.7 GPa. Each 1% of volume changes a by 0.17% and c by 0.66%.", "The integral of the spin density's size, which is 0.36 μB per atom, changes by −0.91% when squeezed and by +0.87% when stretched, so d ln m/d ln V is 0.44.", "The remaining notes are on the crystal's structure and ground state.", "The crystal's relaxation began in space group P3m1 with 9 atoms in the primitive cell, and didn't keep that symmetry.", "The magnetic order is undecided, since the lowest states are too close to rank with confidence."]}, "run_times": {"this_property": ["r²SCAN+rVV10 relaxation in a fixed cell, 9 runs (18 atoms, 240 k-points, spin-polarised): from 2.3 min (3 steps) to 6.7 min (5 steps) on 16 vCPUs (Intel Xeon), summing to 43 min."]}}